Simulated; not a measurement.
{"formula": "Mg4Au2Ga", "space_group": "R-3m", "property": "plasma frequency and Fermi velocity", "method": {"name": "r²SCAN", "program": "The DFT code and BoltzTraP2 26.3.1", "known_error": "In our tests on 28 metals, its plasma frequencies missed the measured ones by 13% in the median and were mostly too high, most of all in the magnets Fe and FeSn, at 1.7 and 2.6 times the measured."}, "notes": ["BoltzTraP2 interpolated the bands from 396 irreducible k-points. The sums over the Fermi surface are at 300 K, without spin–orbit coupling. The plasma frequency is Drude's, unscreened. All electrons are taken to have one mean free path λ, which isn't calculated. Correlations that make electrons heavier are left out."], "structure": {"cell": {"a": 4.579, "c": 22.456}, "sites": [["Mg", "6c", 0, 0, 0.1287], ["Mg", "6c", 0, 0, 0.38], ["Au", "6c", 0, 0, 0.25], ["Ga", "3a", 0, 0, 0]], "relaxed_in": "r²SCAN", "starting_structure": "a calculated one from the Alexandria database"}, "values": {"plasma_frequency_eV": 6.33, "rms_fermi_velocity_1e5_m_per_s": 9.46, "resistivity_times_mean_free_path_1e-16_ohm_m2": 12.2, "lowest_plasma_frequency_eV": 5.53, "highest_plasma_frequency_eV": 6.7, "resistivity_times_mean_free_path_along_best_axis_1e-16_ohm_m2": 11.0, "resistivity_times_mean_free_path_along_worst_axis_1e-16_ohm_m2": 15.3}, "ground_state": {"method": "r²SCAN", "program": "dft", "energy_above_hull_meV_per_atom": 34, "magnetic_order": "none"}, "notes_on_the_results": {"notes": ["The plasma frequency is 6.70 eV in the ab plane and 5.53 along c, with a root mean square of 6.33. On their own k-mesh, these sums have 0.33 states per eV and atom at the Fermi level.", "The resistivity times λ is 11.0 × 10⁻¹⁶ Ω m² in the ab plane and 15.3 along c, with a harmonic mean of 12.2."]}, "run_times": {"this_property": ["r²SCAN single point with band energies, 2 runs (7 atoms, 392 k-points): 14 s (bands at 144 k-points) and 18 s (bands at 58 k-points) on 4 vCPUs.", "r²SCAN single point with band energies, 3 runs (7 atoms, 392 k-points): from 8 s (bands at 396 k-points) to 23 s (bands at 320 k-points) on 16 vCPUs, summing to 44 s.", "BoltzTraP2, band interpolation and Boltzmann transport, 3 runs (7 atoms, 5 bands): from 8 s (396 irreducible k-points) to 11 s (58 irreducible k-points) on 4 vCPUs (AMD EPYC), summing to 29 s.", "Together these used 16 vCPU-minutes."]}}